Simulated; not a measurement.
{"film": "amorphous InGaZnO₄ of low density (5.24 g/cm³)", "defect": "one added H", "method": "Plane-wave PAW DFT in VASP 6.6.1, with the potentials In_d, Ga_d_GW, Zn, O and H, at 450 eV, in a periodic amorphous cell of about 72 metal atoms, made self-consistent at the one k-point (¼, ¼, ¼). Each run begins with a rough one in PBEsol, which in a charged cell gives a BRMIX warning, as it starts from neutral atoms. Every run is a single point at a structure that r²SCAN relaxed in our DFT code, in a cell that a learned potential had quenched. A defect's structure is a minimum from a search about one site. It needn't be the lowest there, nor its charge the stable one. The cell has one defect for about 100 O, and a uniform background cancels any charge. Its O are matched to the perfect film's by the least movement, which also names any vacant site, and a distance from the defect is from the nearest of that site and its H. r²SCAN and LAK are meta-GGAs, and HSE06 is a screened hybrid. A quadrupole coupling, as NMR sees it, is C_Q = eQV_zz/h, where V_zz is the largest principal value in size of the electric field gradient at the nucleus, with the atoms at rest and no spin. η is that tensor's asymmetry, from 0 to 1, and near 1 the sign of C_Q means little. Q is 2.85783 for ²H, −25.58 for ¹⁷O, 772 for ¹¹⁵In, 107 for ⁷¹Ga and 122 for ⁶⁷Zn, in mb (Pyykkö, Mol. Phys. 116, 1328, 2018), the last good to 8%. The cores are frozen, so their polarisation is left out. The atoms described are any H, any hydroxyl's O, the nearest metal to any H on metal and, where electrons are trapped, the nearby metal or pair of metals whose spheres gain most s electrons in r²SCAN. Beside an H, those must also match the metals that hold the electrons in our DFT code. If that leaves no O or no metal, the most changed one is added, which is that within 4 Å whose 1s level the defect moves most, up or down. In, Ga and Zn count as bonded to O within 2.65, 2.35 and 2.5 Å, and to H within 2.45, 2.2 and 2.25, and H to O within 1.3.", "film's_making": "The film is modelled by 8 cubic, periodic and stoichiometric cells of 168 atoms, with no surface and no hydrogen of their own. A learned potential cooled each from a melt, at 10 K/ps from 1,900 to 700 K, in a swollen box that it then released, which left it less dense, with wider voids. r²SCAN relaxed the cells to zero pressure, though a cube keeps a shear stress of about 1 GPa, and aged them: it put a vacancy (neutral, and +2) or a proton at each O, or a hydride beside each metal atom, relaxed, undid that and relaxed again, and kept any form that was over 0.04 eV lower with no O–O or metal–metal bond. A wider search can still find lower ones. A sputtered or ALD film isn't made so, and its structure may differ.", "known_errors": "Against PySCF's r²SCAN with all electrons in 11 small molecules, the gradients at In, Ga and Zn were on average 10 to 12% too small with the usual potentials, and 2 to 4% with semicore ones, which free the next s and p shells. With either they were about 4% too small at O, and 3% too large at H. In four cells of amorphous InGaZnO₄, semicore potentials raised In's by 10%, Ga's by 9% and Zn's by 4%. No value here is corrected for that. In five defects' cells with the usual potentials, a cutoff of 600 eV or four k-points moved an element's in r²SCAN by under 1% on average. No larger cell was tried, and no second code has repeated a film.", "lab_check": "Against seven measured couplings of Zn, Ga and O in crystalline oxides and hydroxides, r²SCAN's median miss was 20%, which misses our bar of 15%, LAK's 20% and HSE06's 18%. r²SCAN's were 20 to 26% too small at three Ga, 43% at the one Zn, and up to 17% too large at three O. With semicore potentials, which we tried afterwards, its median miss was 18%. We found none at In or H, or in a film.", "series": "Quadrupole couplings: added H atoms in amorphous InGaZnO₄ of low density (5.24 g/cm³)", "cell": {"name": "cell 5, site 151", "atoms_with_no_defect": "In24 Ga24 Zn24 O96", "side_Å": 13.19, "film's_density_g/cm³": 5.24}, "charge": "−1", "hydrogen_is": "a hydroxyl", "atoms_within_4_Å_of_the_defect_or_described_below,_by_their_numbers_in_this_cell,_xyz_in_Å": "H 168: 0.00 0.00 0.00; O 164: 0.62 0.15 0.72; O 100: -1.37 -0.03 -1.83; Zn 70: -1.38 1.72 -1.06; In 21: 0.37 -1.18 2.36; O 85: 1.87 -1.45 -1.26; O 154: 0.28 2.59 -0.69; Zn 59: 2.70 -0.42 0.34; In 8: 0.00 -1.60 -2.38; In 9: 1.18 2.36 1.12; O 151: -2.71 1.35 0.48; O 108: -1.39 0.07 2.96; O 72: 2.86 1.31 1.61; O 88: 2.48 -1.66 1.90; Ga 42: -2.20 1.81 2.18; O 131: -0.44 2.50 2.55; O 116: -1.00 -3.22 -1.29; O 129: -0.59 -2.98 2.04", "about_this_form": ["A wider search in r²SCAN has since found a lower form at this site and charge.", "In r²SCAN this form's highest filled level lies over the conduction edge or within 0.3 eV of it, so in a larger cell the band may take its electrons.", "Its H is bonded as at charge +1, and metals nearby trap the two further electrons. Except in Ga-rich films with no In, such forms nearly always lie over their site's form at +1 in HSE06, even with the Fermi level at the conduction edge."], "nuclei": [{"nucleus": "²H of atom 168", "is": "a hydroxyl's H", "neighbours_(and_how_many_O_each_metal_has)": "nearest O at 0.967 and 2.29 Å; its O has In at 2.12 Å (5 O), Zn at 2.19 Å (5 O), In at 2.32 Å (5 O)", "C_Q_MHz": {"r²SCAN": 0.294, "LAK": 0.294, "HSE06": 0.294}, "η": {"r²SCAN": 0.03, "LAK": 0.03, "HSE06": 0.04}}, {"nucleus": "¹⁷O of atom 164", "is": "a hydroxyl's O", "neighbours_(and_how_many_O_each_metal_has)": "In at 2.12 Å (5 O), Zn at 2.19 Å (5 O), In at 2.32 Å (5 O); H at 0.967 Å", "from_the_defect_Å": 0.97, "in_the_perfect_film": "In at 2.08 Å (5 O), In at 2.10 Å (4 O), Zn at 2.29 Å (5 O), In at 2.37 Å (5 O)", "moved_from_there_Å": 0.22, "in_the_perfect_film_in_r²SCAN": {"C_Q_MHz": 4.02, "η": 0.49}, "C_Q_MHz": {"r²SCAN": -6.66, "LAK": -6.86, "HSE06": -6.63}, "η": {"r²SCAN": 0.6, "LAK": 0.56, "HSE06": 0.64}}, {"nucleus": "¹¹⁵In of atom 8", "is": "a metal with a share of the trapped electrons", "neighbours": "O at 2.16, 2.18 and 2.19 Å; nearest metal Ga at 3.07 Å", "from_the_defect_Å": 2.86, "in_the_perfect_film": "O at 2.05, 2.05, 2.09 and 2.10 Å; nearest metal Zn at 3.24 Å", "moved_from_there_Å": 1.44, "s_electrons_gained_in_r²SCAN": 0.2, "in_the_perfect_film_in_r²SCAN": {"C_Q_MHz": 303, "η": 0.52}, "C_Q_MHz": {"r²SCAN": -111, "LAK": -103, "HSE06": -110}, "η": {"r²SCAN": 0.58, "LAK": 0.47, "HSE06": 0.45}}], "other_atoms_within_4_Å": {"columns": "the atom (and its neighbours), its distance from the defect in Å, C_Q in MHz in the perfect film in r²SCAN, the same here in r²SCAN, LAK and HSE06, and η here in r²SCAN", "rows": ["O 100 (InGaZn) 2.29 5.49 5.41 4.94 5.63 0.08", "Zn 70 (4 O) 2.44 25.0 24.3 24.8 25.2 0.66", "In 21 (5 O) 2.67 -168 -122 -121 -129 0.24", "O 85 (InGaZn) 2.68 4.47 4.88 4.51 5.03 0.09", "O 154 (In2Zn) 2.69 3.20 3.66 3.29 3.85 0.47", "Zn 59 (5 O) 2.75 17.9 16.5 17.0 17.0 0.78", "In 9 (5 O) 2.87 -274 -251 -248 -266 0.71", "O 151 (Ga2Zn) 3.06 5.55 5.65 5.32 5.78 0.90", "O 108 (In3Ga) 3.27 2.53 2.46 2.27 2.58 0.42", "O 72 (InGaZn) 3.54 5.49 5.38 4.98 5.60 0.87", "O 88 (In2Zn2) 3.54 -1.93 1.77 1.70 1.84 0.90", "Ga 42 (5 O) 3.59 11.7 12.9 13.2 13.5 0.79", "O 131 (In3Ga) 3.60 -2.30 -2.56 -2.52 -2.59 0.76", "O 116 (In3) 3.61 6.33 6.21 5.69 6.63 0.21", "O 129 (InGa2) 3.66 5.80 5.91 5.51 6.16 0.42"]}, "run_times": ["r²SCAN ground state, with core levels and field gradients, in VASP, 2 runs (168 to 169 atoms): 705 to 764 s each on 16 vCPUs (Intel Xeon).", "LAK ground state, with core levels and field gradients, in VASP (169 atoms): 497 s on 16 vCPUs (Intel Xeon).", "HSE06 ground state, with core levels and field gradients, in VASP (169 atoms): 2,682 s on 16 vCPUs (AMD EPYC)."]}